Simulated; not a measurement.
{"material": "amorphous Ta₆₀Si₄₀ oxide", "nominal_atomic_percent": {"O": 69.7, "Si": 12.12, "Ta": 18.18}, "how_its_cells_were_made": "The learned potential PET-MAD-S 1.6 cooled 6 melts of about 99 atoms (starting temperature 4300 to 4500 K) at 96 to 99 K/ps, with its pressure corrected to DFT's, to 45% of their starting temperature, and then to 300 K in a few ps. VASP, in r²SCAN+rVV10 without spin, then relaxed each glass's atoms and volume at 0 K. Springs kept the hot anions from pairing. So fast a quench leaves more disorder than a real glass has, and the composition may really crystallise or unmix.", "cell": "Number 3 of 6. One cell's values scatter about the glass's.", "atoms_in_the_cell": {"O": 69, "Si": 12, "Ta": 18}, "structure": {"method": "A learned potential's quench, last relaxed in r²SCAN+rVV10 by our DFT code.", "cubic_cell_side_angstrom": 11.182, "positions_angstrom": {"O": [[4.21, 7.11, 7.65], [8.76, 4.71, 10.54], [8.98, 7.7, 6.79], [6.74, 5.92, 0.92], [4.89, 7.86, 4.94], [7.73, 2.57, 0.59], [2.53, 3.64, 4.51], [1.34, 1.35, 9.72], [2.16, 5.59, 8.16], [1.74, 9.82, 9.97], [5.01, 1.3, 2.05], [7.06, 3.5, 8.84], [2.58, 5.56, 2.06], [0.38, 9.19, 1.39], [8.81, 9.4, 0.06], [1.99, 0.72, 5.16], [6.62, 5.98, 9.51], [7.55, 8.54, 1.94], [0.44, 3.51, 8.16], [4.04, 4.64, 6.52], [0.19, 5.53, 9.85], [3.24, 9.21, 1.18], [2.92, 8.91, 5.82], [5.41, 2.22, 10.46], [6.45, 8.23, 10.71], [1.66, 7.13, 0.18], [2.7, 6.27, 5.03], [4.03, 9.93, 8.45], [0.55, 8.76, 7.14], [2.12, 2.51, 2.4], [3.69, 1.7, 8.54], [10.98, 5.94, 7.23], [9.49, 10.44, 2.5], [9.71, 1.31, 4.18], [3.74, 0.18, 11.0], [4.88, 4.19, 1.19], [8.59, 5.37, 7.96], [0.2, 4.11, 1.05], [7.22, 0.97, 5.24], [5.4, 9.68, 2.87], [10.66, 10.84, 5.82], [0.92, 9.36, 4.21], [9.98, 1.88, 1.69], [3.14, 11.15, 2.85], [7.44, 8.74, 4.88], [4.76, 4.92, 4.02], [10.85, 8.04, 9.71], [8.39, 10.3, 6.77], [10.25, 7.01, 0.76], [9.0, 4.6, 2.19], [4.44, 4.56, 8.92], [2.71, 8.08, 3.19], [0.62, 0.31, 2.71], [6.51, 8.55, 7.33], [10.4, 11.07, 8.95], [5.18, 10.61, 6.1], [6.69, 3.45, 2.76], [9.14, 5.47, 5.4], [4.41, 6.73, 11.03], [4.97, 7.06, 2.41], [6.32, 10.55, 0.56], [9.72, 7.59, 3.27], [9.63, 1.82, 7.22], [0.03, 5.06, 3.6], [4.65, 1.65, 4.76], [10.0, 2.45, 10.21], [7.29, 6.31, 3.52], [1.64, 10.99, 7.66], [5.79, 1.89, 7.14]], "Si": [[3.73, 5.57, 7.84], [7.26, 9.25, 0.45], [6.06, 6.66, 10.85], [0.15, 6.88, 10.75], [10.22, 0.71, 2.76], [3.26, 7.75, 4.69], [0.64, 5.11, 8.35], [7.79, 4.87, 9.26], [9.43, 6.15, 6.87], [5.71, 0.94, 5.83], [7.86, 8.82, 6.46], [3.51, 4.85, 5.01]], "Ta": [[9.03, 0.71, 5.88], [9.71, 8.71, 1.65], [9.41, 5.79, 3.58], [0.31, 9.57, 8.85], [9.43, 3.44, 0.67], [6.28, 8.16, 3.5], [4.59, 10.73, 1.41], [3.24, 7.22, 1.24], [5.92, 2.64, 1.09], [5.99, 5.15, 2.57], [2.85, 0.21, 9.31], [2.96, 1.66, 3.96], [4.67, 8.95, 7.05], [10.92, 1.83, 8.82], [1.64, 9.86, 2.59], [1.34, 4.24, 2.47], [5.25, 2.86, 8.71], [1.15, 10.16, 5.98]]}}, "density": {"method": "The volume that VASP's r²SCAN+rVV10 gave after the learned potential's quench.", "known_error": "It was 4% from the measured density (root mean square) in 45 oxide glasses and dense films.", "g_per_cm3": 5.58}, "thermal_conductivity": {"method": "Calculated by the harmonic theory of Allen and Feldman, in r²SCAN+rVV10 without spin, by our plane-wave PAW DFT code. That relaxed the cell's atoms again at its volume, to 0.003 eV/Å, and found its force constants by perturbation theory, at 500 eV and Γ. They were interpolated to 4×4×4 wavevectors, with the long-ranged forces of the Born charges. A mode's diffusivity sums its couplings to the others by the heat flux, and we gave that sum's delta function a Gaussian's standard deviation of 1.3 meV, which is four spacings of the lower half of the modes. The modes have Bose–Einstein statistics, and the structure is frozen at every temperature. Anharmonicity, the long free paths of sound waves, any electrons' heat and a film's interfaces are left out.", "known_error": "It usually reads low, and it failed its check on films. For about 55 bulk oxide glasses at room temperature, it gave a median 0.8 of the measured value, and 0.65 to 1.1 for eight in ten. About a quarter of those were measured as diffusivities, which we multiplied by our own heat capacities. For 19 oxide and nitride films the median was 0.8 too, but that range was 0.5 to 1.6, and it predicted the changes between one laboratory's films no better than assuming none. In–Zn and In–Ga–Zn oxides read 0.45 to 0.75, and no oxide of Hf or Zr could be checked. Other temperatures are nearly unchecked, and the cold values can be much lower still, as Si₃N₄'s was at 100 K.", "at_300_k_w_per_m_k": 0.626, "along_x_y_and_z_at_300_k_w_per_m_k": [0.674, 0.633, 0.571], "by_temperature_w_per_m_k": {"100 K": 0.333, "150 K": 0.446, "200 K": 0.524, "250 K": 0.582, "300 K": 0.626, "400 K": 0.688, "500 K": 0.727, "600 K": 0.753}}, "dielectric_response": {"method": "Perturbation theory in r²SCAN+rVV10 by our DFT code, on a shifted 2×2×2 mesh, with the ions' part from the harmonic modes at Γ. One soft mode can dominate that part in a cell.", "known_error": "These weren't themselves checked against measurements. In 356 oxide cells both constants were a median 2% above those of a method in VASP, whose static constant erred by about 25% against measured oxides. That one was 1.6 to 1.8 times too high for five of nine films with much La or Zr, and only 0.4 to 0.6 of the four highest measured constants, those of Nb₂O₅, SrTa₂O₆, LaLuO₃ and a bismuth borate.", "electronic_dielectric_constant": 3.43, "static_dielectric_constant": 11.6, "mean_born_charges_e": {"O": -2.19, "Si": 3.84, "Ta": 5.83}}, "run_times": ["r²SCAN+rVV10 relaxation, perturbation theory with a field and Allen–Feldman sums in our DFT code (99 atoms): 482 s on 16 vCPUs (AMD EPYC)."]}